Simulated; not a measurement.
{"formula": "SrAcCrO4", "space_group": "I4mm", "property": "Bader charges", "method": {"name": "r²SCAN+U (U = 1 eV on Cr), with Bader's analysis of the density", "program": "our DFT code", "known_error": "In our tests on over 100 crystals, our DFT code's and VASP's mean charges of an element differed by 0.01 e in the median, and by about 0.3 e at most, in perchlorates, where our DFT code's match a calculation with all the electrons."}, "notes": ["Sites are numbered by element in the order of the structure's list, and are given only where an element's atoms differ by 0.05 e or more.", "A Bader charge is not an oxidation state: in a salt it's usually smaller, and in an alloy it also counts how the atoms share the space.", "Our own script averages the atoms' charges, and gives any maximum of the density on a bond between two like atoms of a non-metal or metalloid to those atoms.", "The values leave out spin–orbit coupling.", "The remaining notes are on the crystal's structure and ground state.", "In our tests on oxides, the gap in r²SCAN with a U missed measured ones by 0.5 eV on average, and was about as often too wide as too narrow.", "r²SCAN+U can choose the wrong magnetic order, or give one to a crystal that really has none."], "values": {"mean_charges_e": {"Sr": 1.58, "Cr": 1.83, "Ac": 2.22, "O": -1.41}, "charges_of_unlike_sites_e": {"O1": -1.45, "O2": -1.43, "O3": -1.38}, "mean_basin_volumes_Å3": {"Sr": 16.1, "Cr": 7.4, "Ac": 20.7, "O": 13.2}}, "structure": {"cell": {"a": 3.908, "c": 12.706}, "sites": [["Sr", "2a", 0, 0, 0], ["Cr", "2a", 0, 0, 0.3661], ["Ac", "2a", 0, 0, 0.7189], ["O", "2a", 0, 0, 0.1982], ["O", "2a", 0, 0, 0.5247], ["O", "4b", 0, 0.5, 0.3591]], "relaxed_in": "r²SCAN+U (U = 1 eV on Cr)", "starting_structure": "a calculated one, made by putting other elements into a structure from the Materials Project or the Crystallography Open Database and relaxing it with the learned potential PET-OMat"}, "ground_state": {"method": "r²SCAN+U", "program": "our DFT code", "energy_above_hull_meV_per_atom": 0, "magnetic_order": "antiferromagnetic"}, "run_times": {"this_property": ["Our DFT code, r²SCAN+U single point with Bader charges (14 atoms, 200 k-points, spin-polarised): 25 s on 16 vCPUs (Intel Xeon)."]}}